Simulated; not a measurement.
{"material": "amorphous Si₅₁K₂₈B₁₆Li₅ oxide", "nominal_atomic_percent": {"B": 6.6, "K": 11.55, "Li": 2.06, "O": 58.76, "Si": 21.03}, "how_its_cells_were_made": "The learned potential PET-MAD-S 1.6 cooled 6 melts of about 100 atoms (starting temperature 3800 to 4300 K) at 100 to 120 K/ps, with its pressure corrected to DFT's, to 45% of their starting temperature, and then to 300 K in a few ps. VASP, in r²SCAN+rVV10 without spin, then relaxed each glass's atoms and volume at 0 K. Springs kept the hot anions from pairing. So fast a quench leaves more disorder than a real glass has, and the composition may really crystallise or unmix.", "cell": "Number 6 of 6. One cell's values scatter about the glass's.", "atoms_in_the_cell": {"B": 6, "K": 12, "Li": 2, "O": 58, "Si": 21}, "structure": {"method": "A learned potential's quench, last relaxed in r²SCAN+rVV10 by our DFT code.", "cubic_cell_side_angstrom": 11.625, "positions_angstrom": {"B": [[3.66, 10.1, 10.54], [0.97, 4.76, 9.07], [5.65, 5.37, 8.88], [2.42, 10.36, 3.34], [7.02, 2.78, 2.2], [5.03, 8.33, 11.41]], "K": [[0.34, 4.69, 3.46], [10.14, 1.14, 1.97], [7.64, 10.23, 9.13], [6.52, 5.8, 2.49], [9.9, 7.96, 8.06], [3.03, 7.97, 7.8], [9.68, 8.05, 0.99], [11.14, 11.62, 6.34], [1.47, 7.92, 11.2], [3.89, 2.08, 3.32], [5.43, 2.12, 10.83], [3.58, 3.4, 6.8]], "Li": [[1.7, 10.82, 8.51], [7.59, 1.93, 7.58]], "O": [[6.09, 7.47, 11.44], [8.79, 6.81, 3.04], [8.2, 2.14, 5.59], [1.87, 7.75, 2.15], [9.86, 3.33, 9.18], [10.55, 2.32, 4.1], [7.39, 1.73, 3.07], [9.58, 6.97, 5.6], [9.2, 5.18, 7.42], [3.35, 6.55, 10.2], [6.0, 10.81, 7.16], [4.92, 9.4, 10.56], [0.84, 3.79, 0.92], [9.12, 4.46, 4.9], [3.11, 3.91, 11.25], [4.19, 9.59, 5.81], [8.33, 11.42, 4.48], [3.18, 4.6, 4.35], [5.94, 0.9, 5.16], [7.14, 5.98, 5.88], [4.59, 6.62, 5.42], [0.47, 5.11, 10.28], [5.76, 1.86, 7.66], [2.73, 9.8, 9.67], [7.74, 5.49, 0.01], [0.14, 4.72, 7.98], [2.09, 7.05, 4.64], [11.51, 6.35, 0.9], [0.8, 11.6, 11.54], [10.32, 1.34, 10.84], [8.09, 2.85, 10.99], [8.93, 9.94, 6.69], [2.31, 4.57, 8.85], [5.81, 2.99, 1.76], [8.5, 7.75, 10.29], [5.92, 8.08, 7.11], [8.14, 3.58, 1.85], [1.15, 2.27, 10.38], [8.33, 1.11, 9.02], [2.54, 1.7, 0.91], [4.92, 4.49, 9.64], [1.27, 9.57, 3.88], [3.58, 9.49, 3.01], [3.77, 0.49, 6.57], [9.37, 9.16, 4.15], [2.79, 11.32, 4.35], [10.07, 4.23, 0.21], [4.12, 6.8, 2.95], [11.3, 7.44, 3.71], [1.82, 10.3, 6.75], [5.2, 5.54, 7.6], [4.04, 8.2, 0.73], [1.97, 11.06, 2.14], [6.74, 6.05, 9.28], [6.84, 9.38, 5.06], [10.39, 2.96, 6.64], [3.51, 11.11, 11.52], [0.23, 0.23, 8.9]], "Si": [[3.47, 8.1, 2.22], [1.9, 2.93, 0.05], [9.7, 7.57, 4.05], [1.18, 8.0, 3.63], [0.2, 0.91, 10.3], [7.34, 6.75, 10.64], [7.43, 1.12, 4.55], [9.62, 2.92, 5.19], [8.49, 4.1, 0.35], [10.3, 4.04, 7.83], [8.73, 5.64, 5.91], [5.74, 9.48, 6.23], [8.4, 9.95, 5.21], [5.38, 0.66, 6.72], [3.03, 10.79, 5.87], [3.45, 6.15, 4.33], [11.51, 4.97, 0.2], [5.77, 6.58, 6.48], [3.4, 5.0, 10.06], [2.23, 0.08, 0.72], [9.13, 2.08, 9.96]]}}, "density": {"method": "The volume that VASP's r²SCAN+rVV10 gave after the learned potential's quench.", "known_error": "It was 4% from the measured density (root mean square) in 45 oxide glasses and dense films.", "g_per_cm3": 2.18}, "thermal_conductivity": {"method": "Calculated by the harmonic theory of Allen and Feldman, in r²SCAN+rVV10 without spin, by our plane-wave PAW DFT code. That relaxed the cell's atoms again at its volume, to 0.003 eV/Å, and found its force constants by perturbation theory, at 500 eV and Γ. They were interpolated to 4×4×4 wavevectors, with the long-ranged forces of the Born charges. A mode's diffusivity sums its couplings to the others by the heat flux, and we gave that sum's delta function a Gaussian's standard deviation of 1.4 meV, which is four spacings of the lower half of the modes. The modes have Bose–Einstein statistics, and the structure is frozen at every temperature. Anharmonicity, the long free paths of sound waves, any electrons' heat and a film's interfaces are left out.", "known_error": "It usually reads low, and it failed its check on films. For about 55 bulk oxide glasses at room temperature, it gave a median 0.8 of the measured value, and 0.65 to 1.1 for eight in ten. About a quarter of those were measured as diffusivities, which we multiplied by our own heat capacities. For 19 oxide and nitride films the median was 0.8 too, but that range was 0.5 to 1.6, and it predicted the changes between one laboratory's films no better than assuming none. In–Zn and In–Ga–Zn oxides read 0.45 to 0.75, and no oxide of Hf or Zr could be checked. Other temperatures are nearly unchecked, and the cold values can be much lower still, as Si₃N₄'s was at 100 K.", "cautions": ["Some of these results are doubtful; see the notes after them."], "at_300_k_w_per_m_k": 0.61, "along_x_y_and_z_at_300_k_w_per_m_k": [0.67, 0.618, 0.542], "by_temperature_w_per_m_k": {"100 K": 0.355, "150 K": 0.453, "200 K": 0.522, "250 K": 0.572, "300 K": 0.61, "400 K": 0.663, "500 K": 0.698, "600 K": 0.721}, "notes_on_the_results": {"cautions": ["In this cell, some interpolated modes away from Γ are imaginary, and are left out."]}}, "dielectric_response": {"method": "Perturbation theory in r²SCAN+rVV10 by our DFT code, on a shifted 2×2×2 mesh, with the ions' part from the harmonic modes at Γ. One soft mode can dominate that part in a cell.", "known_error": "These weren't themselves checked against measurements. In 356 oxide cells both constants were a median 2% above those of a method in VASP, whose static constant erred by about 25% against measured oxides. That one was 1.6 to 1.8 times too high for five of nine films with much La or Zr, and only 0.4 to 0.6 of the four highest measured constants, those of Nb₂O₅, SrTa₂O₆, LaLuO₃ and a bismuth borate.", "electronic_dielectric_constant": 2.15, "static_dielectric_constant": 6.08, "mean_born_charges_e": {"B": 2.19, "K": 1.16, "Li": 0.96, "O": -1.59, "Si": 3.01}}, "run_times": ["r²SCAN+rVV10 relaxation, perturbation theory with a field and Allen–Feldman sums in our DFT code (99 atoms): 518 s on 16 vCPUs (AMD EPYC)."]}